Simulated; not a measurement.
{"formula": "SnO2", "space_group": "Pbcn", "property": "point defect", "of": {"defect": "Hf on Sn's site"}, "method": {"name": "r²SCAN supercell at one k-point, searched from several starting structures in PBEsol, relaxed in VASP, given its energies by single points in our DFT code, corrected for its size, and set against HSE06's band edges", "program": "VASP 6.6.1 for the supercells' structures, with our DFT code for their energies, our DFT code for the band edges and the permittivity, and pydefect 0.10.1 for the correction", "known_error": "Twenty-nine levels of Ti to Cu, nearly all in tetrahedral semiconductors, were 0.2 eV from measured ones on average, but both in gaps of over 3.5 eV were 0.8 too high; formation energies were 0.5 eV off for Schottky and Frenkel pairs, nearly all in halides, and a like calculation of neutral oxygen vacancies was 0.8 eV off; those tests had no 4d or 5d guest. All those tests but the oxygen vacancies' had VASP's energies for the supercells, and not our DFT code's. The cells weren't relaxed again in our DFT code, which would usually change the energies only slightly."}, "notes": ["Charges from +2 to −2 were calculated, in a supercell of 96 atoms whose images lie 11.1 Å apart. There, at one mean-value k-point, away from Γ, VASP relaxed 17 defect structures with PBEsol, and then, with r²SCAN, the best at each charge that the defect held. A relaxation stops, often at its first step in the second functional, once it is predicted to gain under 4 meV more in the first or 8 meV in the second, and that gain is counted. One that runs out of steps may have up to 50 meV left. The size correction (after Kumagai and Oba) uses a static permittivity of 11.4 to 12.0 by axis.", "Where Hf has a partly filled d or f shell, its levels are less sure, since r²SCAN misplaces such a shell.", "O₂ is taken as no richer than at 1000 K and 1 bar, and all else is at 0 K.", "An electron that might trap itself beside it wasn't sought. Only the nearest neighbours are listed, so longer bonds may be left out. HSE06 often makes so wide a gap too narrow, by a few tenths of an eV or, in the widest, by over 2 eV, so levels may lie further from one edge or both than is given, and one just inside the true gap may be missed. The edges' error also passes into the formation energies of charged states, and of those with a shallow or localised carrier.", "Spin–orbit coupling is left out, though it is strong in the 5d shell of Hf, so any level or spin that involves that shell is less sure.", "The remaining notes are on the crystal's structure and ground state.", "The gap of an oxide of Zn, Cd, In or tetravalent Sn in r²SCAN is often half the real one."], "caution": "Some of these results are doubtful; see the notes after them.", "values": {"host_band_gap_eV": 3.13, "stable_charges": null, "transition_levels": null, "formation_energy_with_fermi_level_at_valence_band_top_eV": {"0": 0.23}, "formation_energy_with_fermi_level_in_mid_gap_eV": 0.23, "growth_for_these_energies": {"favours_the_defect": "most", "chemical_potentials_from_elements_at_0_K_eV": {"Hf": -5.85, "Sn": 0.0}, "in_equilibrium_with": ["solid HfO₂ from the Materials Project"]}}, "structure": {"cell": {"a": 4.731, "b": 5.745, "c": 5.239}, "sites": [["Sn", "4c", 0, 0.1651, 0.25], ["O", "8d", 0.2298, 0.1077, 0.5789]], "relaxed_in": "r²SCAN", "starting_structure": "a calculated one from the Open Quantum Materials Database"}, "ground_state": {"method": "r²SCAN", "program": "our DFT code", "energy_above_hull_meV_per_atom": 17, "magnetic_order": "none"}, "notes_on_the_results": {"notes": ["Aligned by the mean electrostatic potential, HSE06's valence-band top lies 0.89 eV below r²SCAN's, and its conduction-band bottom 0.14 eV above r²SCAN's, whose gap is 2.10 eV with the supercell's settings. These values leave out spin–orbit coupling, which hardly changes the ground state's gap. Unless it is said below, a deep level stays put while those edges move, so its depth changes by that edge's shift.", "The formation energies and levels are from single points in our DFT code with r²SCAN, at the same k-point, on the structures that VASP relaxed: the perfect cell's and the defect's at charges of +2, +1 and 0, and also as the trapped hole distorts it. The elements' energies are our DFT code's too, as the chemical potentials are. The structures, the spins, the orbitals that decide which states count and the relaxation that follows a capture are VASP's. So are r²SCAN's own gap and band edges above, and the energy by which the perfect crystal traps a carrier, which therefore compares only roughly with the energies here.", "At a charge of 0, it has 6 O at 2.02 to 2.14 Å, where Sn had 6 O at 2.04 to 2.11 Å. At a charge of +1 the defect has the localised hole. It is shared by two O, which close from 2.79 to 2.50 Å and hold 58% and 30% of its orbital.", "At a charge of +2 it or the atoms near it can rearrange, but the best such structure that was found misses being stable by 0.35 eV where it comes nearest: it has 6 O at 1.94 to 2.30 Å, where Sn had 6 O at 2.04 to 2.11 Å, and lies 0.3 Å off the site, and one O atom has moved 1.2 Å off its site, and two O have formed a bond of 1.50 Å.", "The following capture's numbers are only for information, and aren't settled, since the energy of one of its two charges isn't. At a charge of +1 the defect can capture an electron from the conduction-band bottom, which frees 2.34 eV. The atoms then move, by 3.0 amu^½ Å in mass-weighted distance, and give 1.07 eV to phonons, so the emission peaks at 1.27 eV. Of that relaxation, 0.28 eV is the correction for the cell's size, mostly for the ions' polarisation beyond it. The motion and its forces are only those within the cell. By the forces that set off that motion, the phonons' mean energy is 49 meV, and so the Huang–Rhys factor is 22. That makes the band 0.54 eV wide at half its height in the cold, and 0.63 eV at 300 K. The two states' parabolas cross 0.38 eV up, which is the classical barrier to capture without light. Any error in HSE06's gap passes into these energies.", "A hole traps itself beside it by 0.80 eV, and in the perfect crystal by 0.66 eV, both by VASP, so the defect hardly binds it, and the energy and levels at a charge of +1 aren't counted.", "These numbers aren't settled, and are only for information. With the Fermi level at the valence-band top, the formation energy came out at −0.21 eV at a charge of +2 and −0.56 eV at +1. A localised carrier's energy is from an orbital of the distorted cell without it, and moves with its band edge from r²SCAN to HSE06. Counted from the valence-band top, the runs put the level (+1/0) at 0.79 eV.", "With two or more holes, this defect may have a lower structure than the search found, since the atoms around it can then bond or move in more ways than were tried. So the values that this is likeliest to change aren't given, and the others are for the structures that were found.", "The remaining notes are on the crystal's structure and ground state.", "The crystal lies 17 meV per atom above another structure of this formula, one from the Materials Project in space group P4_2/mnm."]}, "run_times": {"this_property": ["Our DFT code, r²SCAN single point, 6 runs: from 7 s (12 atoms, 72 k-points) to 3.1 min (96 atoms, 1 k-point, spin-polarised, charged cell) on 4 vCPUs (Intel Xeon), summing to 7.5 min.", "Our DFT code, HSE06 single point with band energies (12 atoms, 64 k-points, bands at 2 k-points): 21 s on 16 vCPUs (Intel Xeon 6975P-C).", "Our DFT code, r²SCAN single point with band energies (12 atoms, 128 k-points, bands at 4 k-points): 5 s on 4 vCPUs (AMD EPYC).", "Our DFT code, r²SCAN DFPT Γ-point phonons, permittivity and Born charges with their ground state (12 atoms, 120 k-points, further k-points of its own for the field's response): 2.6 min on 4 vCPUs (Intel Xeon 6975P-C).", "pydefect, finite-size charge corrections, 21 runs: 2 to 4 s each on 4 vCPUs, summing to 60 s.", "Our DFT code, r²SCAN single point with band energies (12 atoms, 128 k-points, bands at 18 k-points): 16 s on 4 vCPUs (Intel Xeon).", "Its runs, timed or not, include those on the perfect crystal, and any on an element, but not those behind its hull of competing phases."]}}